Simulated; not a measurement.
{"formula": "YSeF", "space_group": "P2_1/m", "property": "point defect", "of": {"defect": "Se vacancy", "site": ["Se", "2e", 0.1602, 0.25, 0.9885]}, "method": {"name": "HSE06 supercell at one k-point, with the atoms held where r²SCAN left them after a search in PBEsol, and corrected for its size", "program": "VASP 6.6.1, with our DFT code for the band gap and the permittivities, and pydefect 0.10.1 for the correction", "known_error": "Seven anion vacancies' levels were 0.5 eV from measured ones on average."}, "notes": ["Only the nearest neighbours are listed, so longer bonds may be left out.", "The remaining notes are on the crystal's structure and ground state.", "The gap in r²SCAN is typically 20 to 30% too narrow, by our tests."], "caution": "Some of these results are doubtful; see the notes after them.", "structure": {"cell": {"a": 9.982, "b": 4.086, "c": 13.033, "beta": 104.73}, "sites": [["Y", "2e", 0.0389, 0.25, 0.3799], ["Y", "2e", 0.377, 0.25, 0.8864], ["Y", "2e", 0.5443, 0.25, 0.3726], ["Y", "2e", 0.8831, 0.25, 0.8609], ["Se", "2e", 0.1602, 0.25, 0.9885], ["Se", "2e", 0.3289, 0.25, 0.4819], ["Se", "2e", 0.5868, 0.25, 0.7708], ["Se", "2e", 0.7579, 0.25, 0.2642], ["F", "2e", 0.0859, 0.25, 0.2062], ["F", "2e", 0.5503, 0.25, 0.0444], ["F", "2e", 0.9128, 0.25, 0.6935], ["F", "2e", 1.0189, 0.25, 0.5501]], "relaxed_in": "r²SCAN", "starting_structure": "a calculated one from the Materials Project"}, "values": {"host_band_gap_eV": 3.05, "stable_charges": [2, 1, 0], "further_charges_may_be_stable": true, "transition_levels": [{"charges": "+2/+1", "above_valence_band_eV": 2.45, "below_conduction_band_eV": 0.6}, {"charges": "+1/0", "above_valence_band_eV": 2.71, "below_conduction_band_eV": 0.34}]}, "ground_state": {"method": "r²SCAN", "program": "our DFT code", "energy_above_hull_meV_per_atom": 12, "magnetic_order": "none"}, "notes_on_the_results": {"notes": ["Charges from +2 to 0 were calculated, in a supercell of 72 atoms whose images lie 10.0 Å apart. There, at one mean-value k-point, away from Γ, VASP relaxed nine defect structures with PBEsol, and then, with r²SCAN, the best at each charge that the defect held. A relaxation stops, often at its first step in the second functional, once it is predicted to gain under 4 meV more in the first or 8 meV in the second, and that gain is counted. One that runs out of steps may have up to 50 meV left. The size correction (after Kumagai and Oba) uses a static permittivity of 12.8 to 13.7 by axis. Of three sites it is on the one that is lowest at a charge of +2, by 0.57 and 0.99 eV in PBEsol. Its other charges were started only there, and on another site its levels may differ. Of the four sites that Se has, only three were calculated.", "VASP then ran HSE06 on four of the defect's structures and on the perfect cell, with the atoms held. Those are the states that were stable in r²SCAN or might become so, and the hybrid hasn't tested any other charge. The valence-band top is the perfect cell's highest level, moved by r²SCAN's step from its k-point to the true top, and the gap of 3.1 eV is HSE06's by our DFT code.", "As the Fermi level rises through the gap, the defect's charge goes from +2 to +1, then 0. (+2/+1) lies 2.45 eV above the valence-band top and 0.60 eV below the conduction-band bottom. (+1/0) lies 2.71 eV above the valence-band top and 0.34 eV below the conduction-band bottom. No negative state was found to be stable in the gap.", "Counting from the valence-band top, the study from r²SCAN's energies, in the same gap, has (+2/+1) at 2.21 eV; (+1/0) unsettled at 2.61 eV. That study's energy at a charge of +1 isn't plain r²SCAN's, whose self-interaction tends to spread a carrier. The trapped electron's energy is taken from its orbital, as calculated in the same structure without that carrier.", "At a charge of +2, one F atom nearby moves 1.9 Å towards the site, and then has 2 Y at 2.25 Å. At a charge of +1, with one unpaired electron and 72% of the atoms' spin on two Y, one F atom nearby moves 1.5 Å towards the site, and then has 2 Y at 2.16 Å. At a charge of 0, its 4 nearest Y (at first 2.81 to 2.94 Å away) move about 0.1 Å inwards, and its nearest F (at first 3.11 Å away) moves about 0.2 Å inwards.", "With self-interaction taken out, the study in r²SCAN traps an electron 0.84 eV from the conduction-band bottom, at a charge of +1. Methods can differ by half an eV or more on such a carrier, even on one structure.", "No run was made at a negative charge, since the search stops where PBEsol shows no level of the defect's own for more electrons, so such a state isn't ruled out.", "The study in r²SCAN has these doubts, which the hybrid hasn't tested. With the Fermi level at the valence-band top, F on Se's site and a distant vacancy of F together cost 1.5 eV less, so there this vacancy may turn into such a pair.", "HSE06 often makes so wide a gap too narrow, by a few tenths of an eV or, in the widest, by over 2 eV, so levels may lie further from one edge or both than is given, and one just inside the true gap may be missed."]}, "run_times": {"this_property": ["Our DFT code, r²SCAN single point (24 atoms, 18 k-points): 19 s on 4 vCPUs (AMD EPYC).", "Our DFT code, HSE06 single point with band energies (24 atoms, 18 k-points, bands at 2 k-points): 4.5 min on 16 vCPUs (AMD EPYC).", "Our DFT code, r²SCAN single point with band energies (24 atoms, 36 k-points, bands at 4 k-points): 11 s on 16 vCPUs (AMD EPYC).", "Our DFT code, r²SCAN DFPT Γ-point phonons, permittivity and Born charges with their ground state (24 atoms, 36 k-points, further k-points of its own for the field's response): 3.0 min on 16 vCPUs (AMD EPYC).", "pydefect, finite-size charge corrections, 16 runs: 2 to 7 s each on 4 vCPUs (AMD EPYC), summing to 54 s.", "Its runs, timed or not, include those on the perfect crystal, and the semilocal search for the defect's structures."]}}